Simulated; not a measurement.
{"molecule": "SiH2(iPr)", "what": "The cross section and rate for the ionisation of dihydrido(isopropyl)silicon by electrons, with its polarisability, in the gas", "formula": "C3H9Si", "ligands": {"iPr": "isopropyl"}, "about": "Each species is calculated as one molecule in vacuum, in its lowest form found. Molecules are chosen to fill series, and some have never been made.", "series": ["The ions of MH2(iPr), in the gas", "The ions of Si(iPr)X2, in the gas", "The ions of SiH2X, in the gas", "The ions of SiH₃₋ₙ(iPr)ₙ, in the gas"], "method": {"structure": "The lowest form found of the neutral, a doublet, from starts that the learned potential OrbMol-v2 proposed. It was relaxed in ωB97X-D3(BJ), in PySCF.", "cross_section": "The binary-encounter-Bethe (BEB) model of Kim and Rudd (Phys. Rev. A 50, 3954), a formula with no fitted constant, on the binding and kinetic energies of Hartree–Fock orbitals from PySCF 2.15.1. Those are in def2-TZVP. The level with the largest share (96%) of the orbital that ωB97X-D3(BJ)'s ion lacks is moved to ωB97M-V's vertical ionisation energy, as is any that lies above that, and the others keep Hartree–Fock's energies, which are often too deep. The rates depend strongly on those levels, so they're rougher than the peak. It's the total over all the ions that a collision gives, but leaves out excitation followed by autoionisation. Orbitals of like energies are listed together. Atoms beyond Ne have that basis uncontracted, and SBKJC core potentials, after Huo and Kim (Chem. Phys. Lett. 319, 576). Ionisation from those cores is left out.", "on_G₀W₀'s_levels": "The same sum, on ωB97X-D3(BJ)'s orbitals in that basis, with their binding energies from PySCF's G₀W₀ (density-fitted, by analytic continuation), and with no level moved. Each estimates a band of the photoelectron spectrum, without spin–orbit coupling, though beyond about 20 eV a real band often breaks up into satellites. Levels that DFT puts deeper than 40 eV only keep DFT's energies, and are marked so. A level's make-up is Löwdin's, in the free atoms' orbitals. Each spin has levels of its own, which only roughly stand for the ion's multiplets.", "dipole_and_polarisability": "ωB97M-V without its VV10 term, in PySCF, with all electrons in x2c-TZVPPall and diffuse functions. The polarisability is the electronic part alone, from the dipole in small static fields."}, "checks_against_measurements": ["On 13 measured peak cross sections of main-group molecules (etchants, CO2 and halides of Si, Ga, Ge and Sn), BEB on Hartree–Fock's levels is off by a mean of 1.54 Å² (20.6%), and it misses the limits that were set beforehand (20% in values, 50% in their differences, and 85% of those with the right sign). Its mean signed error is -9.8%, and its largest is 3.71 Å². Its differences between related molecules are 38% off, and 10 of the 11 that are clearly not zero have the right sign. On those 13, BEB on G₀W₀'s levels is off by 22.7%, and misses the limits too. On 7 more (alcohols, oxides of nitrogen and C2H2), which are too few to judge, the two are off by 12.5% and 20.6%, or 16.1% and 19.5% with a rough value for SiMe4.", "The rates, and the cross sections away from the peak, aren't checked.", "On 240 measured photoelectron bands up to 20 eV, of 50 small closed-shell molecules with no metal (matched in order), G₀W₀ is off by a mean of 0.24 eV (1.6%) and at most 1.0 eV, which passes the limit of 3% that was set beforehand. On 58 measured first bands of closed shells, many with heavy atoms, G₀W₀ is off by a mean of 0.15 eV (1.3%) and at most 0.5 eV, which passes the limit of 3% that was set beforehand. Radicals' aren't checked.", "On 16 measured polarisabilities (of hydrides, halides, three metallocenes and OsO4), ωB97M-V is off by a mean of 0.31 Å³ (3.6%), which passes the limit of 6% that was set beforehand, as do its trends. It had no case like this one, so this counts as unchecked."], "vertical_ionisation_energy_eV": {"ωB97M-V": 7.85, "PBE0-D3(BJ)": 8.05, "r²SCAN-D4": 8.13, "B2GP-PLYP-D3(BJ)": 7.95, "CCSD(T)": 8.0}, "Hartree–Fock_orbitals_[binding_eV,kinetic_eV,electrons]": [[8.7, 14.4, 1, "moved to the ionisation energy"], [11.2, 27.3, 1], [11.4, 26.5, 1], [12.6, 18.4, 1], [12.8, 20.5, 1], [13.2, 29.8, 4], [14.6, 26.7, 2], [15.3, 26.6, 2], [15.8, 22.0, 2], [16.8, 24.2, 2], [17.9, 16.3, 1], [18.9, 15.6, 1], [21.9, 30.2, 2], [25.3, 34.8, 2], [28.8, 33.8, 2], [305.4, 435.9, 6]], "BEB_cross_section_Å²": {"8 eV": 0.0258, "10 eV": 0.397, "12 eV": 0.798, "15 eV": 1.98, "20 eV": 4.8, "30 eV": 8.84, "50 eV": 11.9, "70 eV": 12.3, "100 eV": 11.8, "200 eV": 9.03, "500 eV": 5.16, "1000 eV": 3.1}, "its_peak": {"eV": 68, "Å²": 12.3}, "BEB_rate_coefficient_for_Maxwellian_electrons_m³_per_s": {"kT = 2 eV": {"value": 5e-16, "with_the_methods'_highest_and_lowest_ionisation_energies": [4.3e-16, 5e-16]}, "kT = 3 eV": {"value": 3.2e-15, "with_the_methods'_highest_and_lowest_ionisation_energies": [2.9e-15, 3.2e-15]}, "kT = 5 eV": {"value": 1.8e-14, "with_the_methods'_highest_and_lowest_ionisation_energies": [1.8e-14, 1.8e-14]}, "kT = 10 eV": {"value": 9e-14, "with_the_methods'_highest_and_lowest_ionisation_energies": [8.8e-14, 9e-14]}}, "on_G₀W₀'s_levels": {"G₀W₀_levels_[binding_eV,kinetic_eV,electrons,make-up]": [[8.3, 14.3, 1, "76% Si 3p"], [10.7, 27.6, 1, "50% C 2p, 27% H 1s"], [10.9, 27.3, 1, "48% C 2p, 28% H 1s"], [12.1, 19.0, 1, "53% H 1s, 30% Si 3p"], [12.3, 21.2, 1, "48% H 1s, 26% Si 3p"], [12.5, 30.3, 4, "59% C 2p, 36% H 1s"], [13.9, 27.2, 2, "59% C 2p, 38% H 1s"], [14.5, 27.1, 2, "66% C 2p, 27% H 1s"], [14.9, 22.6, 2, "48% C 2p, 36% H 1s"], [15.7, 24.8, 2, "64% C 2p, 27% H 1s"], [16.7, 16.8, 1, "34% C 2p, 32% H 1s"], [17.2, 17.0, 1, "32% H 1s, 32% Si 3s"], [19.6, 30.5, 1, "31% C 2s, 30% H 1s"], [19.7, 29.1, 1, "29% H 1s, 29% C 2s"], [22.5, 35.7, 2, "49% C 2s, 34% H 1s"], [25.0, 34.5, 2, "63% C 2s, 22% H 1s"], [279.5, 435.5, 6, "99% C 1s", "DFT's"]], "BEB_cross_section_Å²": {"10 eV": 0.288, "12 eV": 0.741, "15 eV": 2.25, "20 eV": 5.47, "30 eV": 9.91, "50 eV": 13.0, "70 eV": 13.4, "100 eV": 12.7, "200 eV": 9.73, "500 eV": 5.53, "1000 eV": 3.31}, "its_peak": {"eV": 66, "Å²": 13.4}, "BEB_rate_coefficient_for_Maxwellian_electrons_m³_per_s": {"kT = 2 eV": 4.7e-16, "kT = 3 eV": 3.3e-15, "kT = 5 eV": 2e-14, "kT = 10 eV": 1e-13}, "agreement": "Its first level, at 8.25 eV, is 5% above ωB97M-V's vertical ionisation energy. Its peak is 9% above that on Hartree–Fock's levels, and its rate at kT = 3 eV is 5% above theirs."}, "in_ωB97M-V": {"dipole_moment_D": 0.97, "mean_polarisability_Å³": 10.7}, "atoms_in_ωB97X-D3(BJ)_Å": "Si 0.000 0.000 0.000; H 1.401 0.076 -0.511; H -0.738 1.239 -0.388; C -0.100 -2.818 -0.287; C -0.876 -1.543 -0.639; C -2.331 -1.603 -0.159; H -0.065 -2.969 0.804; H -0.578 -3.707 -0.731; H 0.939 -2.779 -0.651; H -0.877 -1.427 -1.741; H -2.858 -2.467 -0.599; H -2.380 -1.709 0.938; H -2.891 -0.694 -0.430", "run_times": ["ωB97X-D3(BJ) relaxations of a neutral species, with its vibrations, and its single points in four functionals and with spin–orbit coupling, and its ions at that structure, its Hartree–Fock orbitals and its dipole in small fields, in PySCF (13 atoms): 340 s on 4 vCPUs (AMD EPYC).", "ωB97X-D3(BJ) single points of a neutral and its cation, with the neutral's Hartree–Fock orbitals and G0W0 levels, in PySCF (13 atoms): 76 s on 4 vCPUs (AMD EPYC)."]}